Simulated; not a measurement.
{"formula": "K4MnNp3O12", "space_group": "Im-3m", "property": "band gap", "method": {"name": "HSE06, without phonons or spin–orbit coupling", "program": "dft", "known_error": "We have no test on such magnets, and in our tests on four magnetic dioxides of actinides HSE06 missed the measured gap by 0.3 eV on average."}, "notes": ["Excitations within a partly filled d shell can absorb light far below this gap.", "Spin–orbit coupling, which is left out, splits a partly filled f shell, and may change this gap markedly.", "The remaining notes are on the crystal's structure and ground state.", "A partly filled 5f shell has several states in r²SCAN, and a calculation can end in one that is up to 0.1 eV per atom above the lowest, with another gap and another ranking of the magnetic orders.", "The ground state's moments on neptunium are the spins alone, without the orbital moments that spin–orbit coupling brings. The real moments on neptunium, and their order, may be quite different, or they may vanish.", "r²SCAN puts the filled 5f levels of neptunium too high and the empty ones too low, so the real gap may be much wider than r²SCAN's, as it was by 1.5 to 2 eV in our tests of three dioxides.", "r²SCAN can choose the wrong magnetic order, or give one to a crystal that really has none."], "caution": "The crystal's structure or ground state is in some doubt; see the notes after the results.", "structure": {"cell": {"a": 8.413}, "sites": [["K", "8c", 0.25, 0.25, 0.25], ["Mn", "2a", 0, 0, 0], ["Np", "6b", 0, 0.5, 0.5], ["O", "12d", 0.25, 0, 0.5], ["O", "12e", 0.2659, 0, 0]], "relaxed_in": "r²SCAN", "starting_structure": "a calculated one from the Alexandria database"}, "values": {"band_gap_eV": 2.98, "gap_type": null, "least_direct_gap_eV": null, "band_gap_with_spin_orbit_eV": null}, "ground_state": {"method": "r²SCAN", "program": "dft", "energy_above_hull_meV_per_atom": 23, "band_gap_eV": 1.4, "band_gap_with_spin_orbit_eV": 0.97, "magnetic_order": "antiferromagnetic"}, "notes_on_the_results": {"notes": ["Whether the gap is direct is left open, since the calculated cell, of 40 atoms, is nearly 8 copies of a smaller one, whose bands it folds together.", "HSE06 with spin–orbit coupling isn't set up here for magnets. The change that the coupling makes in r²SCAN would leave a gap of 2.55 eV, but what it does to this partly filled shell there needn't hold in HSE06.", "The remaining notes are on the crystal's structure and ground state.", "The ground state's band edges weren't searched for again with spin–orbit coupling, so its gap with that may be too wide."]}, "run_times": {"this_property": ["HSE06 single point with band energies, 2 runs (40 atoms, 3×3×3 k-mesh, bands at 3 k-points, spin-polarised): 4.0 to 5.8 min each on 32 vCPUs (Intel Xeon).", "PBEsol+U single point, 2 runs (40 atoms, 4 k-points, spin-polarised): 21 to 24 s each on 4 vCPUs (Intel Xeon).", "PBEsol+U search for the lowest filling of the orbitals (40 atoms, 4 k-points, spin-polarised, light settings): 80 s on 4 vCPUs (Intel Xeon).", "Together these used 5.4 vCPU-hours."]}}